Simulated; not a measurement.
{"formula": "CuSO4", "space_group": "C2/c", "property": "band gap and magnetic moments under pressure", "method": {"name": "r²SCAN, from cells of slightly less and more volume with the shape and atoms relaxed, at 0 K", "program": "dft", "known_error": "In our tests of r²SCAN on nine mostly stiff crystals without moments, the gap's dE/d ln V was on average 1.0 eV from the measured one and its dE/dP 7 meV per GPa, though a soft crystal's error per GPa can be many times that, and those tests say nothing of a magnet's slopes."}, "notes": ["The remaining notes are on the crystal's structure and ground state.", "r²SCAN can choose the wrong magnetic order, or give one to a crystal that really has none."], "caution": "Some of these results are doubtful; see the notes after them.", "structure": {"cell": {"a": 7.618, "b": 5.432, "c": 7.477, "beta": 97.14}, "sites": [["Cu", "4c", 0.25, 0.25, 0], ["S", "4e", 0, 0.0881, 0.25], ["O", "8f", 0.0219, 0.243, 0.091], ["O", "8f", 0.1623, 0.0637, 0.7871]], "relaxed_in": "r²SCAN", "starting_structure": "a calculated one from the Alexandria database"}, "values": {"gap_slope_with_pressure_meV_per_GPa": 1.2, "gap_slope_with_log_volume_eV": -0.03, "least_direct_gap_slope_with_log_volume_eV": -0.33, "log_moment_slope_with_log_volume": 0.01, "hydrostatic_bulk_modulus_GPa": 26.4}, "ground_state": {"method": "r²SCAN", "program": "dft", "energy_above_hull_meV_per_atom": 6, "band_gap_eV": 1.8, "magnetic_order": "antiferromagnetic"}, "notes_on_the_results": {"notes": ["With 2% less and more volume (steps of 0.02 in ln V), and the shape and atoms relaxed, in the same magnetic order, the pressure changes by +0.57 and −0.49 GPa, which is a bulk modulus of 26.4 GPa. Each 1% of volume changes a by 0.02%, b by 0.83% and c by 0.17%, and the angles too.", "The r²SCAN gap changes by 0 meV when squeezed and by −1 meV when stretched, so dE/d ln V is −0.03 eV and dE/dP is 1.2 meV per GPa.", "The least direct gap changes by +6 meV when squeezed and by −7 meV when stretched, so its dE/d ln V is −0.33 eV and its dE/dP is 12.4 meV per GPa.", "The integral of the spin density's size, which is 0.17 μB per atom, changes by −0.01% when squeezed and by +0.01% when stretched, so d ln m/d ln V is 0.01.", "A slope of under 1 eV in the volume is within the method's error, so even its sign is unsure.", "The remaining notes are on the crystal's structure and ground state.", "The crystal lies 6 meV per atom above another structure of this formula, a measured one (COD 9009830) in space group Pnma.", "Without a U, the gap in r²SCAN of a compound with moments on an open d shell can be several times too narrow."]}, "run_times": {"this_property": ["r²SCAN relaxation in a fixed cell, 9 runs (12 atoms, 256 k-points, spin-polarised): from 30 s (1 step) to 57 s (4 steps) on 16 vCPUs (Intel Xeon), summing to 6.6 min.", "r²SCAN single point with band energies, 3 runs (12 atoms, 256 k-points, spin-polarised): from 27 s (bands at 69 k-points) to 31 s (bands at 89 k-points) on 16 vCPUs (Intel Xeon), summing to 88 s.", "Together these used 2.2 vCPU-hours."]}}